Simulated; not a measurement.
{"formula": "Zr2InC", "space_group": "P6_3/mmc", "property": "the elastic constants, and the bulk, shear and Young's moduli", "method": {"name": "small strains, starting from the crystal as relaxed in PBE+D3", "program": "our DFT code", "run_in": "PBE+D3", "as_run": ["Our DFT code strained the relaxed crystal, in PBE+D3."], "in_general": "The cell is strained slightly along each independent direction, its atoms are relaxed, and the elastic constants are read from the stresses, in the ground state's own method and magnetic order. The moduli are Hill's means for a dense polycrystal at 0 K. They say how a perfect crystal gives at first, and nothing of when it yields or breaks. Our DFT code, VASP or ABINIT gives the forces and stresses, and our own scripts fit the constants to them. Outside our DFT code they also relax the atoms, and they correct VASP's stress for its cutoff."}, "notes": ["Our DFT code strained the relaxed crystal, in PBE+D3."], "values": {"bulk_modulus_in_GPa": 128, "shear_modulus_in_GPa": 90, "Young's_modulus_in_GPa": 218}, "structure": {"cell": {"a": 3.333, "c": 14.928}, "sites": [["Zr", "4f", "1/3", "2/3", 0.5828], ["In", "2c", "1/3", "2/3", 0.25], ["C", "2a", 0, 0, 0]], "relaxed_in": "PBE+D3", "starting_structure": "a calculated one from the Materials Project"}, "notes_on_the_results": {"notes": ["Elastic constants in GPa (atoms relaxed under strains of about 2%, x along a and y in the plane of a and b): C₁₁ = 264, C₁₂ = 66.5, C₁₃ = 64.8, C₃₃ = 236, C₄₄ = 80.6.", "A polycrystal, by Hill's mean: bulk modulus 128 GPa, shear modulus 89.6 GPa, Young's modulus 218 GPa, Poisson's ratio 0.22."]}, "run_times": {"this_calculation": ["Our DFT code, PBE+D3 relaxation in a fixed cell for the elastic constants, 4 runs (8 atoms, 2,000 k-points): from 18 s (4 steps) to 48 s (5 steps) on 16 vCPUs, summing to 2.0 min."]}}